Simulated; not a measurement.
{"formula": "RbSbB2O6", "space_group": "Pmn2_1", "property": "lattice thermal conductivity", "of": {"temperature_K": 300}, "method": {"name": "harmonic phonons by finite displacements in r²SCAN", "program": "Our DFT code for the forces and phonopy 4.13 for the interpolation, with our own scripts for the force constants and sums", "known_error": "In our tests of r²SCAN, 11 of 136 crystals with a measured structure had an imaginary mode, and in 7 crystals whose lowest mode was at 20i to 73i cm⁻¹, VASP's lay within 9 cm⁻¹ of it."}, "notes": ["Wavevectors q are in the reciprocal axes of the conventional cell.", "The values leave out spin–orbit coupling.", "The remaining notes are on the crystal's structure and ground state.", "The gap in r²SCAN is typically 20 to 30% too narrow, by our tests."], "caution": "Some of these results are doubtful; see the notes after them.", "values": {"conductivity_W_per_m_K": null}, "structure": {"cell": {"a": 7.381, "b": 3.837, "c": 9.429}, "sites": [["Rb", "2a", 0, 0.0619, 0], ["Sb", "2a", 0, 0.3762, 0.4045], ["B", "4b", 0.1698, 0.5181, 0.6858], ["O", "2a", 0, 0.5459, 0.7502], ["O", "2a", 0, 0.8769, 0.4064], ["O", "4b", 0.1852, 0.356, 0.2561], ["O", "4b", 0.1928, 0.3862, 0.5527]], "relaxed_in": "r²SCAN", "starting_structure": "a calculated one from the Materials Cloud three-dimensional crystals database, as copied in the data set Massive Atomic Diversity"}, "ground_state": {"method": "r²SCAN", "program": "our DFT code", "energy_above_hull_meV_per_atom": 25, "magnetic_order": "none"}, "notes_on_the_results": {"notes": ["No conductivity was calculated, since the Boltzmann equation needs every phonon to be real.", "There are imaginary modes at 5 of the 8 wavevectors that were calculated. The lowest calculated mode is 108i cm⁻¹ at q = (0, 1/2, 0). It has 91% of its kinetic energy on O. O moves furthest. So the crystal would distort at 0 K, unless zero-point motion prevents it. Heat can make such a structure stable, which harmonic phonons can't show.", "The remaining notes are on the crystal's structure and ground state.", "The crystal lies 25 meV per atom above another structure of this formula, a measured one (COD 7224085) in space group Cc."]}, "run_times": {"this_property": ["Our DFT code, r²SCAN single point, 35 runs (20 atoms, 48 k-points): 12 to 22 s each on 4 vCPUs (AMD EPYC), summing to 10 min.", "Our DFT code, r²SCAN single point, 111 runs (40 atoms, 24 k-points): 7 to 21 s each on 16 vCPUs, summing to 25 min.", "Our DFT code, r²SCAN DFPT permittivity and Born charges with their ground state (20 atoms, 36 k-points, further k-points of its own for the field's response): 12 s on 16 vCPUs (AMD EPYC).", "phonopy, phonon spectrum and thermal properties from given force constants (20 atoms): 5 s on 4 vCPUs (AMD EPYC).", "phonopy, phonon density of states from given force constants (20 atoms): 3 s on 4 vCPUs (AMD EPYC).", "Together these used 7.5 vCPU-hours."]}}